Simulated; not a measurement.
{"formula": "Rb2Ce2NpS6", "space_group": "C2/m", "property": "magnetic ordering temperature, exchange couplings and magnons", "method": {"name": "r²SCAN linear response, with a classical Monte Carlo", "program": "The DFT code and UppASD 6.0.2", "known_error": "Our tests had too few crystals with such spins to give its error."}, "notes": ["These values belong to the calculated collinear order, which may well not be the real one, and another order would have others.", "Because of the f moments of Ce and Np, none of the figures below is given as a value.", "The spins are turned slightly, with all the electrons free to relax, and the energy is mapped on E = −Σ J e·e over pairs of unit vectors, so a positive J favours parallel spins.", "The response is on a k-mesh of 100 points, with 122 empty bands and a smearing of 0.05 eV.", "The Curie–Weiss temperature is much rougher than an ordering temperature, and can have the wrong sign where couplings compete.", "The remaining notes are on the crystal's structure and ground state.", "r²SCAN leaves the 4f electron of trivalent Ce at the Fermi level, which can make an insulator a metal. A partly filled 4f shell has several states in r²SCAN, and a calculation can end in one that is up to 0.1 eV per atom above the lowest.", "A partly filled 5f shell has several states in r²SCAN, and a calculation can end in one that is up to 0.1 eV per atom above the lowest, with another gap and another ranking of the magnetic orders.", "The ground state's moments on neptunium are the spins alone, without the orbital moments that spin–orbit coupling brings. The real moments on neptunium, and their order, may be quite different, or they may vanish.", "r²SCAN puts the filled 5f levels of neptunium too high and the empty ones too low, so the real gap may be much wider than r²SCAN's.", "r²SCAN+rVV10 can choose the wrong magnetic order, or give one to a crystal that really has none."], "caution": "Some of these results are doubtful; see the notes after them.", "values": {"curie_temperature_K": null}, "structure": {"cell": {"a": 7.214, "b": 12.405, "c": 8.067, "beta": 107.55}, "sites": [["Rb", "4g", 0, 0.1704, 0], ["Ce", "4h", 0, 0.3343, 0.5], ["Np", "2c", 0, 0, 0.5], ["S", "4i", 0.2517, 0, 0.309], ["S", "8j", 0.2234, 0.1612, 0.6903]], "relaxed_in": "r²SCAN+rVV10", "starting_structure": "a calculated one from the Alexandria database"}, "ground_state": {"method": "r²SCAN+rVV10", "program": "dft", "energy_above_hull_meV_per_atom": 28, "magnetic_order": "ferromagnetic", "kind_of_order_is_decided_in_this_method": false}, "notes_on_the_results": {"notes": ["In this calculation it is an insulator, with a gap of 0.15 eV. That is judged on a k-mesh, between whose points so narrow a gap may close. Its spins are Ce 0.96 and Np 3.08 μB, with what they induce around them. Spin–orbit coupling is left out, and the functional describes the f moments of Ce and Np badly, so what follows may be far from the truth.", "The chief couplings in meV, each with the first atom's number of such neighbours: Ce–Ce +0.42 (1 at 4.11 Å), +0.28 (2 at 4.17 Å); Ce–Np +2.09 (3 at 4.15 Å).", "All of one atom's couplings add up to: Ce +7.42, Np +12.8 meV. The model fades them out between 7 and 14 Å, and each sum is of the faded ones, though the chief couplings are given whole.", "In the model this order is stable against every small turn, so no spiral, canting or other order lies lower.", "In a classical Monte Carlo (UppASD) it orders at 19 K, against 37 K in mean field. In one direction its order has next to no stiffness, since its layers or chains are hardly coupled or since couplings cancel, and a lone layer or chain of such spins never quite orders. So the Monte Carlo's figure is only an estimate: the temperature at which the order spreads across the finite sample that was simulated, or across one of its layers. Whether and where the real crystal orders would depend on its anisotropy and on quantum fluctuations, which are left out. The Curie–Weiss temperature is +27 K for these classical spins.", "Magnons, by UppASD's linear spin-wave theory without anisotropy: their band is 21 meV wide, and the stiffness D of ħω = Dq² is 12 meV Å², the geometric mean of three principal values that run from 0.63 to 51. That is an exchange stiffness A of 0.07 pJ/m.", "In our tests this response put near neighbours' couplings up to about 4 meV too far in favour of the order that it started from. With couplings as weak as these, that can decide whether the order is stable, and raise its temperature and its magnons' energies and speeds.", "With the same couplings, quantum spins that all had one S would have mean-field and Curie–Weiss temperatures (S + 1)/S times as large as these classical ones. But the model's moments differ in size, and if the real spins do too, no such factor holds.", "The remaining notes are on the crystal's structure and ground state.", "The magnetic order is undecided, since the lowest states are too close to rank with confidence.", "The magnetic order is in doubt, since the runs that ranked the orders may have filled the orbitals differently."]}, "run_times": {"this_property": ["r²SCAN single point (11 atoms, 48 k-points, spin-polarised, light settings): 6.3 min on 4 vCPUs (Intel Xeon).", "r²SCAN single point with exchange couplings (11 atoms, 100 k-points, spin-polarised): 13 min on 16 vCPUs (Intel Xeon).", "UppASD, classical Heisenberg Monte Carlo temperature scan with the model's ground state and spin waves (3 spins and 135 couplings per cell, supercells of some thousands of spins): 74 s on 16 vCPUs (AMD EPYC).", "Together these used 4.3 vCPU-hours."]}}